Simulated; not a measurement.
{"step": "CoCp(CO)2* → Co(CO)2* + (Cp)*", "covered_by": "Si*, 22 in the cell, or 14.1 a nm²", "abbreviations": {"Cp": "cyclopentadienyl, C5H5"}, "face": "CoSi(100)", "about": "Part of a network of reactions for the thermal atomic layer deposition of CoSi on itself. The slab was cut from the crystal at rev-vdW-DF2's lattice (a = 4.419 Å), and is 7.5 Å thick, with its lowest 50% of atoms held and Co and Si outermost. In rev-vdW-DF2 it had the lowest surface energy, by only 1 to 3%, of 29 endings of 6 low-index faces that aren't polar, each in its smallest cell, at chemical potentials midway between those of the film's equilibria with its two neighbouring solids. In rev-vdW-DF2's tests of this slab with Cl, CO and an adatom, a finer k-mesh than the energies' moved an energy of adsorption by up to 0.008 eV (0.5%), a wider cell (where the site was the same) by 0.005 eV (0.3%), and more held layers by 0.01 eV (0.7%), where the percentages are of those energies' mean size. The clean slab has no moment in rev-vdW-DF2, but r²SCAN+rVV10 has a magnetic state that is 20 meV an atom lower, which isn't used.", "method": "Plane-wave PAW DFT in our DFT code. rev-vdW-DF2 made the structures and vibrations, from starts that learned potentials proposed, and r²SCAN+rVV10, optB88-vdW and RPBE are single points on those structures. optB88-vdW is close kin to rev-vdW-DF2, so their agreement shows little. RPBE has no dispersion, so it binds large fragments too weakly, to the slab and to each other. A star marks what is adsorbed. Energies are electronic, with no zero-point energy unless they say so. PET-MAD ran with D3 dispersion. The slab is Co64Si64, with its lowest 64 atoms held, in a cell of 1.56 nm² by 27.5 Å, with a dipole correction. Its k-mesh is 2×2 shifted for structures and 2×2 shifted for energies, which are extrapolated from a Gaussian smearing of 0.2 eV. Each energy had a search for lower electronic states. rev-vdW-DF2's also tested for a magnet, and the other methods have spin only where it found one. In a bond or a structure the slab's atoms are marked (s) and the layer's (l), and z is from the slab's highest atom under the layer alone. Atoms count as bonded within 1.22 times the sum of their covalent radii plus 0.1 Å, and hollows of different stacking aren't told apart. Wavenumbers are with the slab held still, so by the reduced mass the stretch of a bond to one of its atoms is too low, by up to about half where that atom is much the lighter. The layer is held still too, so the stretch of a heavy atom's bond to one of its light atoms can be several times too low. The layer serves as the surface. Its atoms stay near their places in the lowest arrangement found in which all touch the slab, and none of the slab's moves by over about 1.8 Å. Each energy is taken against that layer alone. Whatever the equation names is added to the whole layer. Whether such a layer would form, or last at a process's temperature, isn't tested here. Each reactant and product is at its lowest found, in a cell of its own with the whole layer.", "the_layer_alone_in_rev-vdW-DF2": {"copies_by_their_bonds": {"Si to 1 Co and 1 Si": 10, "Si to 2 Co and 2 Si": 4, "Si to 2 Co and 3 Si": 2, "Si to 1 Co": 2, "Si to 2 Co and 1 Si": 2, "Si to 1 Si": 2}, "contacts_of_bonding_length_between_copies": {"Si–Si": 30}}, "search": "The learned potential PET-MAD began 32 scans, and refined the lowest. DFT tried 2 of its lowest paths, and a lower one may exist. Moves between sites are taken to be faster than the step.", "known_errors": ["Against 15 barriers of small molecules on Ru, Rh, Ir and NiAl, derived from measurements (three are those of functionals that match molecular beams, one of them RPBE), the mean absolute error was 0.41 eV (46% of the mean size) in rev-vdW-DF2, 0.50 (55%) in r²SCAN+rVV10, 0.35 (39%) in optB88-vdW and 0.16 (18%) in RPBE. On average rev-vdW-DF2 put the 7 from the gas 0.56 eV (77%) too low, the 5 splittings on the surface 0.29 eV (31%) too low and the 3 recombinations 0.28 eV (22%) too high. In rev-vdW-DF2, 29 differences between them of over 0.2 eV (0.87 on average) were 58% off, and 86% had the right sign. So rev-vdW-DF2 missed our pass mark (0.2 eV and 25%, with differences under 50% off and 85% right in sign). RPBE met it. Trends between faces are barely tested. No measured case had a halogen, a precursor or a large ligand, or was on Mo or a silicide.", "In all 26 whole reactions that were checked against tabulated enthalpies (of metal halides, carbonyls and RuO₄), all four methods put the way from the gaseous precursor to the film too far uphill, by a mean 1.6 to 1.9 eV a molecule (47% to 57% of the mean size). Their spread doesn't show this error, and how it's shared among the steps is unknown.", "That check is of clean faces. Among spectators only two values were checked, water's binding among O on Ru and CO's barrier to burning among O on Rh (with 0.44 of a layer, against the measured 0.5), and the mean absolute error was 0.18 eV (20% of the mean size) in rev-vdW-DF2, 0.33 (37%) in r²SCAN+rVV10, 0.18 (21%) in optB88-vdW and 0.27 (30%) in RPBE. These are too few for a pass.", "A lower arrangement may exist. A fragment that is no step's reactant has seldom had such a start.", "Of 161 random states and tops on covered faces, a search twice as long from another seed found one lower by over 0.1 eV for 29 (18%), by 1.12 eV at most, and only a higher one for 25. It found one for 1 of the 2 that had none.", "In 14 random cases with no spin in the narrower cells, VASP's r²SCAN+rVV10 gave the saddles' heights over their two ends within 0.008 eV of this program's on average (1.0% of their mean size), and 0.04 eV at worst."], "outcome": "The top is a saddle that was converged on DFT's forces, with a negative curvature along its mode. DFT relaxations from its two sides gave the structures before and after it. Those could stop at 0.05 eV/Å, so either may be a shelf and no true minimum. It's the highest point of a path of several stages, not all of which DFT followed. The reactants are still whole on both sides of this saddle, so it only changes how they're bound. ", "top_above_the_reactants_eV": {"covered": {"r²SCAN+rVV10": 0.62, "optB88-vdW": 0.51, "RPBE": 0.16}}, "top_above_the_free_molecule_eV": {"covered": {"r²SCAN+rVV10": -0.77, "optB88-vdW": -0.89, "RPBE": 0.55, "signs": "differ, but only by RPBE's"}}, "rates": {"about": "By transition-state theory, at kT/h over the highest in free energy of the top and the two sides, with no tunnelling, diffusion or count of equivalent paths. Where two fragments meet, a constant is per site, and is to be multiplied by both coverages. The adsorbate's atoms vibrate harmonically on a rigid slab, with imaginary modes and those under 50 cm⁻¹ raised to that, which understates the entropy of what is loosely bound. They leave out the layer's own vibrations and the entropy of its arrangements. The products apart have no energy here, so no rise to them is counted.", "°C": [200, 300, 400], "forward": {"rev-vdW-DF2_zero_point_change_to_the_top_eV": -0.06, "rev-vdW-DF2_prefactor_over_the_top_at_300_°C_per_s": "2.6e+13", "log10_rate_constant_per_s": {"rev-vdW-DF2": [8.3, 9.3, 9.9], "r²SCAN+rVV10": [7.4, 8.5, 9.3], "optB88-vdW": [8.5, 9.4, 10.0], "RPBE": [12.3, 12.5, 12.7], "range": [4.9, 4.0, 3.4], "range_without_RPBE": [1.1, 0.9, 0.7]}}, "from_the_gas": {"about": "Of an ideal gas that is trapped at every collision, and then either leaves or takes this step, on 15 sites a nm².", "collisions_per_site_and_s_at_10_Pa": [6000.0, 5500.0, 5000.0], "log10_chance_per_collision": {"rev-vdW-DF2": [0.0, -0.1, -0.3], "r²SCAN+rVV10": [0.0, 0.0, -0.2], "optB88-vdW": [0.0, 0.0, 0.0], "RPBE": [-11.5, -10.4, -9.6], "range": [11.5, 10.4, 9.6], "range_without_RPBE": [0.0, 0.1, 0.3]}}}, "in_rev-vdW-DF2": {"apart": {"CoCp(CO)2*": "Co to 2 Si; C to 2 Si; O to 1 Si"}, "along_the_path": {"before": {"eV_against_the_top_on_the_structures_mesh": -0.05, "parting_Co1–C2_Å": 2.02, "bonded": "Co to 1 Si; C to 1 Si (×2)"}, "top": {"eV_against_the_top_on_the_structures_mesh": 0.0, "parting_Co1–C2_Å": 2.0, "bonded": "Co to 2 Si; C to 1 Si (×2)"}, "after": {"eV_against_the_top_on_the_structures_mesh": -0.87, "parting_Co1–C2_Å": 2.37, "bonded": "Co to 3 Si; C to 1 Si"}}, "at_the_top": {"bonds_to_the_slab_Å": {"Co1–Si(l)": [2.33, 2.84], "C6–Si(l)": [1.92], "C12–Si(l)": [2.0]}, "own_bonds_Å": {"Co1–C2": 2.0, "Co1–C4": 2.1, "C2–C4": 1.42, "C4–C6": 1.52, "C6–C8": 1.51, "Co1–C10": 2.37, "C2–C10": 1.45, "C8–C10": 1.37, "Co1–C12": 1.83, "C12–O13": 1.2, "Co1–C14": 1.77, "C14–O15": 1.16}, "bader_charge_e": -1.26, "bader_charges_e": {"Co1": 0.46, "C2": -0.11, "C4": -0.14, "C6": -0.6, "C8": -0.07, "C10": -0.06, "C12": 0.37, "O13": -1.09, "C14": 0.87, "O15": -1.13}, "work_function_eV": {"the_layer_alone": 4.49, "with_it": 4.52}, "wavenumbers_cm-1": "74i 39 57 62 66 85 110 159 200 220 232 321 361 384 416 440 477 524 546 591 636 741 765 783 801 876 901 912 955 1019 1039 1044 1091 1157 1241 1340 1355 1469 1715 1960 2827 3094 3101 3117 3128", "structure_Å": "Co1 0.00 0.00 4.20; C2 1.36 -0.31 5.63; H3 1.29 0.35 6.49; C4 2.09 -0.09 4.42; H5 2.69 0.80 4.23; C6 2.41 -1.43 3.78; H7 3.46 -1.76 3.94; C8 1.44 -2.33 4.50; H9 1.24 -3.37 4.22; C10 0.91 -1.69 5.59; H11 0.23 -2.14 6.31; C12 0.01 1.81 3.88; O13 0.40 2.77 4.46; C14 -1.60 -0.04 4.97; O15 -2.64 -0.06 5.48; Si(l) -0.92 1.69 2.11; Si(l) -0.34 -0.72 2.02; Si(l) 2.04 -1.26 1.90"}}, "notes": ["On the clean face's lowest proposed path DFT found no saddle, as it only rises towards the products, so there is no top to compare.", "In RPBE the reactant lies above the free molecule at this structure, so barriers and rates from that state mean little there."], "notes_on_the_results": {"doubts": ["CoCp(CO)2* moves an atom of the slab or the layer by 1.59 Å, so it doesn't simply lie on the face as that was cut.", "The top moves an atom of the slab or the layer by 1.01 Å, so it doesn't simply lie on the face as that was cut."]}, "run_times": ["a search for a fragment's layers with the learned potential PET-MAD (160 atoms): 7,965 s on 16 vCPUs (AMD EPYC).", "anneals by molecular dynamics, and relaxations with a learned potential, and not DFT (150 atoms): 121 s on one shared H100.", "relaxations with a learned potential, and not DFT (150 atoms): 2 s on one shared H100.", "rev-vdW-DF2 relaxation of a slab in our DFT code, 5 runs (150 atoms): 144 to 300 s each on 16 vCPUs (AMD EPYC).", "rev-vdW-DF2 single point on a slab in our DFT code, with a search for lower electronic states, 4 runs (150 to 165 atoms): 63 to 1,088 s each on 16 vCPUs (AMD EPYC, Intel Xeon).", "a search for a fragment's poses with the learned potential PET-MAD (165 atoms): 2,559 s on 16 vCPUs (Intel Xeon).", "a search for a step's saddles with the learned potential PET-MAD, 2 runs (165 atoms): 3,874 to 4,297 s each on 16 vCPUs (Intel Xeon).", "rev-vdW-DF2 search for a saddle and its ends in our DFT code, with the learned potential PET-MAD choosing the steps, 2 runs (165 atoms): 2,654 to 2,757 s each on 16 vCPUs (Intel Xeon).", "r²SCAN+rVV10 single point on a slab in our DFT code, with a search for lower electronic states, 2 runs (150 to 165 atoms): 261 to 338 s each on 16 vCPUs (AMD EPYC).", "optB88-vdW single point on a slab in our DFT code, with a search for lower electronic states, 2 runs (150 to 165 atoms): 79 to 179 s each on 16 vCPUs (AMD EPYC, Intel Xeon).", "RPBE single point on a slab in our DFT code, with a search for lower electronic states, 2 runs (150 to 165 atoms): 70 to 115 s each on 16 vCPUs (AMD EPYC, Intel Xeon).", "rev-vdW-DF2 force constants of an adsorbate by finite differences in our DFT code, 3 runs (165 atoms): 1,207 to 2,596 s each on 16 vCPUs (AMD EPYC, Intel Xeon)."]}